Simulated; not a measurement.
{"formula": "CdS", "space_group": "P6_3mc", "property": "piezoelectric response", "method": {"name": "r²SCAN+rVV10, from the Berry phases and stresses of strained cells, the Born charges and the vibrations at Γ, at 0 K, with the response to a field in r²SCAN", "program": "dft", "known_error": "In our tests of r²SCAN on three crystals like wurtzite, d₃₃ was 2 to 20% from the measured one, and a soft crystal's coefficients, or those whose electrons' and atoms' parts largely cancel, can be much further off."}, "notes": ["The coefficients are the independent ones of one domain, in Voigt's notation, with x along a and y in the plane of a and b. e is for a held strain, and d for a free crystal.", "The remaining notes are on the crystal's structure and ground state.", "A crystal with this formula and space group has been made, but this one began from another, predicted structure, and needn't have the same arrangement of atoms.", "The gap in r²SCAN+rVV10 is typically 20 to 30% too narrow, by our tests."], "structure": {"cell": {"a": 4.139, "c": 20.245}, "sites": [["Cd", "2a", 0, 0, 0], ["Cd", "2b", "1/3", "2/3", 0.1665], ["Cd", "2b", "1/3", "2/3", 0.8332], ["S", "2a", 0, 0, 0.1252], ["S", "2b", "1/3", "2/3", 0.2917], ["S", "2b", "1/3", "2/3", 0.9584]], "relaxed_in": "r²SCAN+rVV10", "starting_structure": "a calculated one from the Alexandria database"}, "values": {"largest_longitudinal_e_C_per_m2": 0.43, "largest_longitudinal_d_pC_per_N": 9.0, "largest_shear_d_pC_per_N": 14.9, "size_of_hydrostatic_d_pC_per_N": 0.1, "largest_longitudinal_g_mV_m_per_N": 106, "largest_thickness_coupling_k2_percent": 2.4, "largest_shear_thickness_coupling_k2_percent": 5.0, "largest_clamped_film_e31f_C_per_m2": 0.43, "largest_harvesting_figure_GPa": 2.3, "e_C_per_m2": {"e15": -0.21, "e31": -0.22, "e33": 0.43}, "d_pC_per_N": {"d15": -14.9, "d31": -4.5, "d33": 9.0}, "elastic_constants_GPa": {"C11": 86.1, "C12": 56.1, "C13": 47.3, "C33": 95.4, "C44": 13.8}}, "ground_state": {"method": "r²SCAN+rVV10", "program": "dft", "energy_above_hull_meV_per_atom": 0, "magnetic_order": "none"}, "notes_on_the_results": {"notes": ["The longitudinal e is largest in size along c, at +0.43 C/m². Of that, −0.69 comes from the electrons with the atoms held, and +1.12 from the atoms' shifts, which follow the vibration at 233 cm⁻¹ (78% S and 22% Cd, by kinetic energy).", "A plate's most nearly longitudinal thickness vibration has a coupling k² of up to 2.4%, with the plate's normal along c. Along it, the static permittivity with the cell held is 8.9, and the stiffness against stretching is 95 GPa. A shear thickness vibration's k² is up to 5.0%, with the normal along any direction 31° from c. Its motion is along (x, y, z) = (0.90, 0.00, −0.44) if the normal lies between x and z, with an e of 0.28 C/m² in size and a stiffness at zero field of 19.6 GPa. The static permittivity along that normal is 8.9.", "In a film that its substrate holds in the plane, the transverse coefficient e₃₁,f, which is the charge on its faces for a stretch in the plane, is up to 0.43 C/m² in size, with the film's normal along c. With that normal, e₃₁,f is −0.43 C/m² for any stretch in the plane. Of the −0.43, +0.68 comes from the electrons with the atoms held, and −1.11 from the atoms' shifts, which follow the vibration at 233 cm⁻¹ (78% S and 22% Cd, by kinetic energy). The harvesting figure e₃₁,f²/ε is up to 2.3 GPa, with the normal along c, where the film's relative permittivity is 9.2.", "In size, the largest longitudinal d is 9.0 pC/N, along c. The largest voltage coefficient g of a plate with electrodes on its faces, which is d over the free crystal's permittivity, both along its normal, is 106 mV m/N, along c. The largest shear coefficient of any cut is 14.9 pC/N in size, with the field along any direction normal to c, and the shear in a plane that contains the field. The hydrostatic coefficient, which is the polarisation that an equal pressure on all sides gives, is 0.1 pC/N in size. For a field along the polar axis, in whichever sense gives the larger result, the least of the three principal strain coefficients is −4.5 pC/N."]}, "run_times": {"this_property": ["r²SCAN+rVV10 finite-difference Γ-point phonons with their ground state (12 atoms, 98 k-points): 78 s on 16 vCPUs (AMD EPYC).", "r²SCAN DFPT permittivity and Born charges with their ground state (12 atoms, 98 k-points, 200-point k-mesh for the density and further k-points of its own for the field's response): 51 s on 16 vCPUs (AMD EPYC).", "r²SCAN+rVV10 single point with Berry-phase polarisation, 3 runs (12 atoms, 128 k-points): 73 to 91 s each on 4 vCPUs (AMD EPYC), summing to 4.0 min.", "r²SCAN+rVV10 single point with Berry-phase polarisation, 2 runs (12 atoms, 128 k-points): 41 to 54 s each on 16 vCPUs (AMD EPYC).", "Together these used 76 vCPU-minutes."]}}